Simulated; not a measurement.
{"material": "amorphous Fe₅₂Cr₂₅B₂₃", "nominal_atomic_percent": {"B": 23.0, "Cr": 25.0, "Fe": 52.0}, "how_its_cells_were_made": "The learned potential PET-OMat-S 1.0 cooled 4 melts of about 100 atoms (starting temperature 2400 to 2600 K) at 65 to 72 K/ps, with its pressure corrected to DFT's, to 45% of their starting temperature, and then to 300 K in a few ps. VASP, in r²SCAN at one k-point, with collinear spin from a ferromagnetic start, then relaxed each glass's atoms and volume at 0 K. So fast a quench leaves more disorder than a real glass has, and the composition may really crystallise or unmix.", "cell": "Number 2 of 4. One cell's values scatter about the glass's.", "atoms_in_the_cell": {"B": 24, "Cr": 26, "Fe": 54}, "structure": {"method": "A learned potential's quench, relaxed in r²SCAN by VASP.", "cubic_cell_side_angstrom": 10.3, "positions_angstrom": {"B": [[7.73, 5.78, 2.2], [5.08, 4.54, 0.22], [9.9, 8.92, 10.17], [8.59, 1.84, 8.19], [9.26, 8.95, 6.39], [9.32, 2.96, 4.74], [1.05, 4.19, 1.61], [1.05, 6.2, 4.19], [6.43, 8.11, 4.57], [10.24, 0.34, 3.16], [0.93, 1.19, 6.57], [0.83, 7.88, 0.69], [2.2, 6.98, 10.18], [7.13, 1.01, 5.17], [3.91, 3.5, 3.04], [3.43, 6.52, 2.39], [7.05, 8.71, 8.05], [5.05, 1.19, 0.03], [7.85, 5.94, 7.58], [10.19, 1.15, 7.98], [2.28, 6.49, 5.42], [4.09, 9.62, 2.77], [2.9, 9.69, 7.88], [7.25, 7.08, 8.75]], "Cr": [[3.1, 4.64, 1.25], [6.41, 10.12, 3.42], [2.78, 8.52, 1.5], [5.32, 5.13, 2.49], [0.73, 9.71, 5.08], [7.8, 8.62, 10.15], [7.4, 3.0, 5.58], [9.99, 2.96, 6.82], [5.6, 7.36, 6.77], [4.86, 2.74, 1.39], [0.78, 9.47, 7.35], [8.95, 4.98, 5.59], [9.21, 7.15, 0.99], [5.09, 3.39, 7.27], [3.38, 5.24, 9.16], [3.95, 9.64, 9.77], [4.11, 1.35, 3.51], [0.72, 1.81, 4.53], [3.48, 7.58, 8.43], [1.28, 6.31, 2.05], [8.75, 9.95, 8.26], [2.5, 7.84, 3.8], [9.4, 3.36, 9.54], [9.3, 0.82, 10.06], [9.34, 7.6, 8.27], [1.45, 6.68, 7.83]], "Fe": [[0.39, 4.22, 3.66], [5.6, 8.06, 9.32], [7.52, 7.91, 2.56], [6.47, 0.22, 9.23], [2.66, 2.75, 7.02], [8.04, 4.03, 3.35], [0.25, 7.36, 5.7], [5.07, 7.78, 2.79], [6.86, 1.42, 7.29], [9.32, 6.45, 3.54], [1.19, 2.63, 0.21], [1.31, 4.74, 5.95], [3.53, 2.9, 9.73], [7.01, 9.52, 6.09], [9.42, 4.74, 1.52], [6.39, 5.22, 6.25], [6.21, 2.75, 9.42], [9.79, 2.29, 1.97], [4.29, 1.24, 8.25], [3.17, 0.86, 1.04], [7.12, 3.92, 1.04], [7.69, 3.86, 7.87], [4.57, 9.24, 4.85], [4.97, 9.56, 7.33], [3.66, 5.4, 6.66], [0.27, 8.5, 2.81], [2.14, 0.08, 3.27], [8.06, 7.28, 5.95], [0.62, 5.56, 10.07], [6.23, 2.47, 3.38], [8.46, 1.38, 3.66], [2.85, 0.51, 6.05], [5.89, 5.46, 8.82], [6.57, 6.58, 0.69], [8.72, 9.94, 1.82], [8.67, 9.12, 4.32], [1.65, 9.02, 9.54], [1.48, 4.01, 8.47], [2.78, 2.9, 4.76], [5.03, 3.99, 4.82], [9.09, 0.81, 6.08], [9.84, 5.25, 7.78], [2.13, 2.6, 2.43], [7.05, 1.37, 1.21], [4.48, 6.6, 4.76], [5.7, 9.41, 1.15], [2.82, 5.1, 3.81], [5.1, 1.33, 5.66], [2.81, 8.34, 6.2], [1.83, 1.11, 8.7], [0.87, 0.13, 1.17], [6.89, 6.16, 4.16], [4.27, 6.81, 0.51], [8.34, 5.55, 9.66]]}}, "density": {"method": "The volume that VASP's r²SCAN gave after the learned potential's quench.", "known_error": "Against 31 measured amorphous metals it was 3% high on average, and its root-mean-square error in a change was 9%.", "g_per_cm3": 7.03}}